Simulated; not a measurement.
{"formula": "ErTmH2I4", "space_group": "P-6m2", "property": "refractive index and optical absorption", "method": {"name": "r²SCAN+rVV10 by independent particles, moved to HSE06's gap, without excitons, local fields, phonons or spin–orbit coupling", "program": "our DFT code", "known_error": "We have no test with 4f electrons held in the core, and in our tests on 54 other crystals with direct gaps over 1.2 eV, it missed the refractive index measured below the gap by 3% on average."}, "notes": ["The onsets share the error of HSE06's gap. In our tests on six semiconductors with 4f electrons in the core, HSE06's gap was narrower than the measured one, mostly an edge of absorption, by 0.35 eV on average and by up to 0.6.", "Coordinates of k are in the reciprocal axes of the conventional cell.", "The remaining notes are on the crystal's structure and ground state.", "Er and Tm are calculated as trivalent, with their 4f electrons held in the core, so those moments and levels are left out. Their PAW files are pslibrary's, regenerated with an added f projector that was set by agreement with VASP.", "Tm's empty 4f level may really lie below the conduction band, and narrow the gap.", "The gap in r²SCAN+rVV10 is usually too narrow, unless a real 4f level lies inside it.", "With spin–orbit coupling a gap in r²SCAN+rVV10 is usually too narrow, so it needn't be nearer the real one than the gap without.", "The ground state's values with spin–orbit coupling are our DFT code's without it, plus the changes that VASP finds in r²SCAN, since our DFT code can't add it with our PAW files that hold 4f electrons in the core."], "caution": "Some of these results are doubtful; see the notes after them.", "values": {"refractive_index_at_long_wavelengths": 2.32, "electronic_permittivity": 5.37, "refractive_index_at_589_nm": 2.42, "refractive_index_at_589_nm_by_polarisation": {"across c": 2.43, "along c": 2.39}, "birefringence_at_long_wavelengths": 0.025, "birefringence_at_589_nm": 0.039, "abbe_number": 18, "onset_of_direct_absorption_at_1_per_μm_eV": 4.14, "onset_above_band_gap_eV": 0.47, "onset_of_direct_absorption_at_10_per_μm_eV": 4.21, "direct_absorption_at_589_nm_per_μm": 0, "efficiency_of_an_ideal_solar_cell_0.5_μm_thick_by_direct_absorption_percent": 0.0}, "structure": {"cell": {"a": 3.929, "c": 15.387}, "sites": [["Er", "1a", 0, 0, 0], ["Tm", "1b", 0, 0, 0.5], ["H", "1c", "1/3", "2/3", 0], ["H", "1f", "2/3", "1/3", 0.5], ["I", "2h", "1/3", "2/3", 0.3648], ["I", "2i", "2/3", "1/3", 0.136]], "relaxed_in": "r²SCAN+rVV10", "starting_structure": "a calculated one from the Open Quantum Materials Database"}, "ground_state": {"method": "r²SCAN+rVV10", "program": "our DFT code", "energy_above_hull_meV_per_atom": 0, "magnetic_order_without_4f_moments": "none"}, "notes_on_the_results": {"notes": ["Every transition is moved up by 0.47 eV, which makes the least direct gap 3.99 eV, as in HSE06. The band gap in HSE06 is 3.67 eV, and without phonons nothing is absorbed between the two.", "The transition across r²SCAN+rVV10's least direct gap, at a point near k = (0.12, 0, 0), is forbidden or nearly so: its Kane energy 2|p|²/m is under 0.01 eV. The first transition at that point whose mean Kane energy is 1 eV or more lies 0.36 eV higher.", "The polarisations' onsets lie close together: their spread, from where one reaches 1 per μm to where all do, is 0.06 eV.", "Up to 11 eV, the mean ε₂, smoothed by 0.1 eV, has peaks of 11 at 6.7 eV and 5.3 at 9.1 eV.", "Local fields would lower the index and the absorption most for light polarised perpendicular to its layers. In our tests on four layered semiconductors, that index less the one within the layers was 0.2 to 0.6 too high, so a large birefringence may be half the real one, and a small one many times too small or of the wrong sign. If p, d or f levels of I form a band edge, spin–orbit coupling mixes them, which can brighten a weak or forbidden transition, though not one that parity forbids. The 4f electrons of Er and Tm are held in the core, so every transition from or to them is missing, and the real crystal can absorb light below these onsets.", "Spin–orbit coupling, which is left out, narrows the least direct gap by an estimated 0.13 eV, and may move the onsets by as much.", "The remaining notes are on the crystal's structure and ground state.", "The ground state's band edges weren't searched for again with spin–orbit coupling, so its gap with that may be too wide."]}, "run_times": {"this_property": ["Our DFT code, HSE06 single point with band energies (8 atoms, 50 k-points, bands at 3 k-points): 50 s on 16 vCPUs (Intel Xeon).", "Our DFT code, r²SCAN+rVV10 single point with independent-particle optics (8 atoms, 98 k-points, 94 bands, k·p interpolation between the k-points): 58 s on 4 vCPUs (Intel Xeon).", "Our DFT code, r²SCAN+rVV10 single point with independent-particle optics (8 atoms, 98 k-points, 1 k-point for the optics, 30 empty bands): 33 s on 4 vCPUs (Intel Xeon).", "Together these used 19 vCPU-minutes."]}}